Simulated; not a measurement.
{"property": "migration barrier of a dopant or an impurity", "host": "Rh", "host_structure": "fcc", "guest": "He", "defect": "interstitial He", "definition": "The highest point of the lowest path that was found on which the guest can travel without end in at least one direction, counted from the defect's lowest form (a form is a relaxed local minimum). As for diffusion in equilibrium, the path needn't pass through that form, though a guest that starts there has to get out of it first. The guest may take a host atom's site while that atom stays beside it (within 3.3 Å for the lowest form, unless the path has a lower one, and about 4.7 Å on the way). It leaves out the energy to form the defect, and any trapping at others.", "method": "Plane-wave PAW DFT in our DFT code, on the host's r²SCAN lattice, with the supercell fixed and all atoms free. Forms were relaxed from many starts and joined by climbing-image elastic bands, in r²SCAN at 420 eV, in 108 sites with 2×2×2 k-points. In all it took 9 relaxations and 16 bands in r²SCAN. r²SCAN's barrier is from single points on the deciding structures, at 520 eV with 4×4×4 k-points. It has no spin polarisation. There is no zero-point, thermal, spin–orbit or added dispersion term.", "known_errors": "r²SCAN missed 13 measured barriers of H, C, N and O in elemental metals by 0.18 eV on average (at worst 0.60 too high). No compound was checked. The search can miss a lower form or path. A second one, with other random starts and twice the effort, moved 3 of 97 barriers by over 0.1 eV. VASP, on the same structures, came within 0.02 eV of 18 r²SCAN barriers of closed-shell defects in hosts with a gap, on average, and 0.11 at worst.", "migration_barrier_eV": {"r2SCAN": 0.12}, "r2SCAN_barrier_is_for_travel": "in all three dimensions", "directions": {"about": "These are r²SCAN's as relaxed, and those by extent count from form A. Directions and planes are in the conventional cell, and stand for their equivalents, which together may span more dimensions than one path does. All but the lowest had a lighter search, and so are upper bounds.", "r2SCAN_barriers_by_extent_of_travel_eV": {"in all three dimensions": 0.14}}, "path": {"about": "Structures and energies here are r²SCAN's as relaxed, before the final single points, and energies count from form A. A letter stands for all of a form's copies by symmetry, and a hop may be taken either way. Up to five of the lowest forms are listed, with those on the path. Other atoms than those named may lie well off their sites.", "forms": {"A": {"r2SCAN_energy_eV": 0.0, "is": "He between the sites. Nearest to the guest are 3 Rh at 1.84 Å."}}, "hops": [{"hop": 1, "between": ["A", "A"], "largest_moves": "He by 1.9 Å", "r2SCAN_energies_along_it_eV": [0.0, 0.01, 0.01, 0.13, 0.14, 0.12, 0.04, 0.0], "is_the_highest": true}], "a_sequence_of_hops_that_repeats": [1], "at_the_highest_saddle": "Nearest to the guest are 4 Rh at 1.85 to 1.89 Å."}, "r2SCAN_as_relaxed_by_sites_in_the_supercell_eV": {"108": 0.14}, "structures": {"about": "The cells are the host's r²SCAN ones. The atoms are those within 4.5 Å of the guest, in Å from it, as r²SCAN relaxed them. The saddle needn't lie beside the lowest form.", "space_group": "Fm-3m (225)", "conventional_cell_ang": [[3.8, 0.0, 0.0], [0.0, 3.8, 0.0], [0.0, 0.0, 3.8]], "supercell_ang": [[0.0, 0.0, 11.4], [11.4, 0.0, 0.0], [0.0, 11.4, 0.0]], "lowest_form": ["He 0.00 0.00 0.00", "Rh 1.75 -0.39 0.39", "Rh -0.39 -0.39 -1.75", "Rh -0.39 1.76 0.39", "Rh -0.34 -2.30 0.34", "Rh -0.34 -0.34 2.30", "Rh -2.30 -0.34 0.34", "Rh 1.57 1.57 -1.57", "Rh 1.57 -2.24 -1.57", "Rh 1.57 1.58 2.24", "Rh -2.24 1.58 -1.57", "Rh 1.57 -2.24 2.25", "Rh -2.25 -2.24 -1.57", "Rh -2.25 1.58 2.25", "Rh 3.48 -0.33 -1.59", "Rh 1.58 -0.33 -3.48", "Rh 3.48 1.59 0.33", "Rh -0.34 1.59 -3.48", "Rh 1.58 3.48 0.33", "Rh -0.34 3.48 -1.59", "Rh -2.23 -2.23 2.23", "Rh 3.50 -2.26 0.33", "Rh 3.50 -0.33 2.26", "Rh -0.33 -2.26 -3.50", "Rh -2.26 -0.33 -3.50", "Rh -0.33 3.50 2.26", "Rh -2.26 3.50 0.33", "Rh 1.57 -4.13 0.33", "Rh -0.33 -4.13 -1.57", "Rh 1.57 -0.33 4.13", "Rh -0.33 1.58 4.13", "Rh -4.13 -0.33 -1.57", "Rh -4.13 1.58 0.33"], "highest_saddle": ["He 0.00 0.00 0.00", "Rh 1.05 1.05 1.10", "Rh -1.11 1.05 -1.05", "Rh 1.05 -1.11 -1.05", "Rh -1.09 -1.09 1.09", "Rh 0.93 2.83 -0.93", "Rh 2.83 0.93 -0.93", "Rh 0.93 0.93 -2.83", "Rh -0.98 2.83 0.98", "Rh 2.83 -0.98 0.98", "Rh -0.98 -0.98 -2.83", "Rh -0.98 0.93 2.88", "Rh 0.93 -0.98 2.88", "Rh -2.88 0.93 0.98", "Rh 0.93 -2.88 0.98", "Rh -2.88 -0.98 -0.93", "Rh -0.98 -2.88 -0.93", "Rh 2.86 2.86 0.98", "Rh -0.98 2.86 -2.86", "Rh 2.86 -0.98 -2.86", "Rh 0.93 2.86 2.91", "Rh 2.86 0.93 2.91", "Rh -2.91 2.86 -0.93", "Rh 2.86 -2.91 -0.93", "Rh -2.91 0.93 -2.86", "Rh 0.93 -2.91 -2.86", "Rh -2.90 -0.98 2.90", "Rh -0.98 -2.90 2.90", "Rh -2.90 -2.90 0.97"]}, "warnings_in_any_run_including_those_set_aside": {"cutoff_below_recommended": "The cutoff of 520 eV is below the recommended 700 eV."}, "run_times": ["a stretch of the search, which is many r²SCAN relaxations and elastic bands, in our DFT code, 4 runs (109 atoms): 1,951 to 7,398 s each on 16 vCPUs (AMD EPYC).", "r²SCAN single point, at the higher cutoff and on the finer mesh, in our DFT code, 2 runs (109 atoms): 274 to 275 s each on 16 vCPUs (AMD EPYC)."]}